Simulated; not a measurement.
{"formula": "La2S3", "space_group": "Pnma", "property": "point defect", "of": {"defect": "Zr on La's site", "site": ["La", "4c", 0.2645, 0.25, 0.9558]}, "method": {"name": "HSE06 supercell at one k-point, with the atoms held where r²SCAN+rVV10 left them after a search in PBEsol, and corrected for its size", "program": "VASP 6.6.1, with our DFT code for the band gap and the permittivities, and pydefect 0.10.1 for the correction"}, "notes": ["Charges from +1 to −1 were calculated, in a supercell of 80 atoms whose images lie 11.2 Å apart. There, at one mean-value k-point, away from Γ, VASP relaxed eleven defect structures with PBEsol, and then, with r²SCAN+rVV10, the best at each charge that the defect held. A relaxation stops, often at its first step in the second functional, once it is predicted to gain under 4 meV more in the first or 8 meV in the second, and that gain is counted. One that runs out of steps may have up to 50 meV left. The size correction (after Kumagai and Oba) uses a static permittivity of 18 to 20 by axis. Of two sites it is on the one that is lowest at a charge of +1, by 0.86 eV in PBEsol. Its other charges were started only there, and on another site its levels may differ.", "Only the nearest neighbours are listed, so longer bonds may be left out.", "A shallow level's depth isn't the hybrid's own, since the model takes its mass and permittivity from the study in r²SCAN.", "The remaining notes are on the crystal's structure and ground state.", "The gap in r²SCAN+rVV10 is typically 20 to 30% too narrow, by our tests."], "caution": "Some of these results are doubtful; see the notes after them.", "structure": {"cell": {"a": 7.587, "b": 4.15, "c": 15.844}, "sites": [["La", "4c", 0.145, 0.25, 0.2045], ["La", "4c", 0.2645, 0.25, 0.9558], ["S", "4c", 0.0103, 0.25, 0.3903], ["S", "4c", 0.1462, 0.25, 0.7802], ["S", "4c", 0.3714, 0.25, 0.567]], "relaxed_in": "r²SCAN+rVV10", "starting_structure": "a measured one from the Crystallography Open Database"}, "values": {"host_band_gap_eV": 1.73, "stable_charges": [1, 0], "transition_levels": [{"charges": "+1/0", "above_valence_band_eV": 1.71, "below_conduction_band_eV": 0.02, "kind": "shallow donor"}]}, "ground_state": {"method": "r²SCAN+rVV10", "program": "our DFT code", "energy_above_hull_meV_per_atom": 0, "magnetic_order": "none"}, "notes_on_the_results": {"notes": ["VASP then ran HSE06 on two of the defect's structures and on the perfect cell, with the atoms held. Those are the states that were stable in r²SCAN or might become so, with any other spin that lay lowest in PBEsol but that neither of the two could hold, and the hybrid hasn't tested any other charge. The valence-band top is the perfect cell's highest level, moved by r²SCAN's step from its k-point to the true top, and the gap of 1.7 eV is HSE06's by our DFT code.", "As the Fermi level rises through the gap, the defect's charge goes from +1 to 0. (+1/0) is shallow: no deeper state of its electron was found, and a hydrogen-like model with a calculated band mass of 0.49 free-electron masses binds it by roughly 0.019 eV. No negative state was found to be stable in the gap.", "Counting from the valence-band top, the study from r²SCAN+rVV10's energies, in the same gap, has (+1/0) shallow, about 0.019 eV from the conduction-band bottom by a hydrogen-like model.", "At a charge of +1, it has 7 S at 2.62 to 2.94 Å, where La had 7 S at 2.88 to 3.07 Å.", "In HSE06 some of the charge is in a band at a charge of 0, so that state is left out.", "Where Zr has a partly filled d or f shell, its levels are less sure, since its structures and spins come from semilocal functionals, and a hybrid too can misplace such a shell. Much of the conduction-band bottom lies on La, whose 4f levels r²SCAN+rVV10 misplaces, so the defect's levels are less sure than usual. At a charge of −1 the extra electrons spread widely from each of the search's usual starting structures that settled in PBEsol, whose conduction band lies too low. So four distorted starting structures were relaxed again at a k-point where that band lies 0.50 eV higher. None gave a settled structure with those electrons localised in the gap. A DX centre isn't ruled out.", "These further numbers aren't settled. A state at a charge of 0 isn't counted, since some of the charge is in a band. If it is counted, then by HSE06's own states, at +1 and 0, (+1/0) lies 0.29 eV inside the conduction band. The energy of so spread an electron depends on the cell. At its one k-point, the perfect crystal's lowest empty level lies 0.45 eV above the conduction-band bottom, and the electron gains up to 0.07 eV by exchange with itself.", "The remaining notes are on the crystal's structure and ground state.", "Learned potentials relaxed some other structures of this formula and put them higher, and DFT didn't calculate them, so one may still be lower."], "on_the_method": {"known_error": "Twenty donors' levels were 0.13 eV from measured ones on average, but the eight deeper than 0.1 eV were 0.3 off and the worst 1.2."}}, "run_times": {"this_property": ["Our DFT code, r²SCAN single point, 2 runs (20 atoms): 29 s (24 k-points) and 52 s (80 k-points) on 4 vCPUs (AMD EPYC).", "Our DFT code, r²SCAN single point with band energies (20 atoms, 24 k-points, bands at 44 k-points): 15 s on 16 vCPUs (AMD EPYC).", "Our DFT code, r²SCAN single point with band energies (20 atoms, 24 k-points, bands at 4 k-points): 21 s on 4 vCPUs (AMD EPYC).", "Our DFT code, HSE06 single point with band energies (20 atoms, 30 k-points, bands at 1 k-point): 2.1 min on 32 vCPUs (AMD EPYC).", "Our DFT code, r²SCAN single point with band energies (20 atoms, 40 k-points, bands at 4 k-points): 22 s on 4 vCPUs (AMD EPYC).", "Our DFT code, r²SCAN DFPT Γ-point phonons, permittivity and Born charges with their ground state (20 atoms, 40 k-points, further k-points of its own for the field's response): 1.7 min on 16 vCPUs (AMD EPYC).", "pydefect, finite-size charge corrections, 12 runs: 2 s each on 4 vCPUs, summing to 24 s.", "Its runs, timed or not, include those on the perfect crystal, and the semilocal search for the defect's structures."]}}